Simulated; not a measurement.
{"formula": "Nb9VO25", "space_group": "I-4", "property": "surface energy and band edges", "of": {"face": "(1 0 0)", "termination": "O, with Nb (out of NbO) at 0.27 Å, O (out of NbO2) at 0.98 Å, half a plane of O at 1.43 Å, NbO (out of NbO2) at 1.96 Å, O (out of NbO) at 2.61 Å and O at 3.07 Å beneath it as cut"}, "method": {"name": "r²SCAN on a slab, with HSE06 for the band edges that are marked so", "program": "dft", "known_error": "In our tests on ten faces, ionisation energies were on average 0.4 eV off in HSE06 and 0.8 in r²SCAN, and up to 1.1 and 1.7 too low (MgO), and seven faces' affinities 0.3 and 0.4 eV off on average, and up to 0.9 and 1.2; the surface energy is untested."}, "notes": ["The band edges are the crystal's own, and leave out the face's states in the gap.", "The cut isn't flat, but goes round some atoms.", "The cut breaks 16.6 Nb–O (2.02 to 2.32 Å) bonds per nm², for the two new faces together.", "The slab is bare and stoichiometric. A learned potential (PET-OMat) chose its cut and starting positions, from which r²SCAN relaxed it, with its middle held. A reconstruction may have been missed.", "The remaining notes are on the crystal's structure and ground state.", "In our tests on thirteen oxides of pentavalent V, the gap in r²SCAN was from 13% narrower than the measured one to 30% wider, and more often wider."], "structure": {"cell": {"a": 15.79, "c": 3.818}, "sites": [["Nb", "2a", 0, 0, 0], ["Nb", "8g", 0.106, 0.2183, 0.0002], ["Nb", "8g", 0.1161, 0.6752, 0.992], ["V", "2c", 0, 0.5, 0.25], ["O", "2b", 0, 0, 0.5], ["O", "8g", 0.012, 0.7204, 0.9924], ["O", "8g", 0.0515, 0.116, 0.0013], ["O", "8g", 0.055, 0.4271, 0.4894], ["O", "8g", 0.112, 0.2513, 0.4979], ["O", "8g", 0.1473, 0.6584, 0.5012], ["O", "8g", 0.1764, 0.783, 0.0076]], "relaxed_in": "r²SCAN", "starting_structure": "a calculated one from the Materials Project", "slab": {"atoms": 105, "thickness_A": 23.7, "surface_cell": {"a": 3.82, "b": 15.79, "gamma": 90.0}}}, "values": {"surface_energy_J_per_m2": 0.98, "ionisation_energy_eV": 6.44, "electron_affinity_eV": 3.9, "ionisation_energy_hse06_eV": 7.1, "electron_affinity_hse06_eV": 3.59, "gap_at_face_eV": 2.09, "filled_surface_states_above_valence_top_eV": 0.46, "tensile_surface_stress_averaged_over_directions_N_per_m": 2.0, "outer_atoms_move_out_from_slab_middle_A": {"O": 0.26}}, "ground_state": {"method": "r²SCAN", "program": "dft", "energy_above_hull_meV_per_atom": 0, "magnetic_order": "none"}, "notes_on_the_results": {"notes": ["Another cut of this face gives 0.95 J/m²."]}, "run_times": {"this_property": ["The learned potential PET-OMat, first guess at the structure, which DFT may not use (35 atoms): 14 s on 4 vCPUs (AMD EPYC).", "The learned potential PET-OMat, screening and relaxations of candidate slabs, 7 runs: from 11 s (at most 128 atoms) to 7.9 min (at most 200 atoms, 5 faces) on 16 vCPUs, summing to 33 min.", "r²SCAN relaxation in a fixed cell, 7 runs (cell with vacuum): from 53 s (70 atoms, 10 k-points, 8 steps) to 17 min (175 atoms, 20 k-points, 14 steps) on 16 vCPUs (AMD EPYC), summing to 31 min.", "r²SCAN single point, 21 runs: from 15 s (70 atoms, 4 k-points, cell with vacuum) to 11 min (175 atoms, 25 k-points, cell with vacuum) on 16 vCPUs (AMD EPYC), summing to 53 min.", "r²SCAN single point, 4 runs (35 atoms): from 44 s (28 k-points) to 72 s (48 k-points) on 4 vCPUs (AMD EPYC), summing to 3.9 min.", "r²SCAN single point, 2 runs (210 atoms, 25 k-points, cell with vacuum): 9.2 to 10 min each on 32 vCPUs (AMD EPYC).", "r²SCAN single point with band energies, 2 runs (105 atoms, 12 k-points, bands at 21 k-points, cell with vacuum): 2.8 to 3.5 min each on 16 vCPUs (AMD EPYC).", "r²SCAN single point with band energies (35 atoms, 24 k-points, bands at 1 k-point): 25 s on 4 vCPUs (AMD EPYC).", "HSE06 single point with band energies (35 atoms, 24 k-points, bands at 3 k-points): 2.2 min on 16 vCPUs (Intel Xeon).", "HSE06 single point, 3 runs (cell with vacuum): from 1.8 min (70 atoms, 4 k-points) to 11 min (105 atoms, 6 k-points) on 16 vCPUs (AMD EPYC), summing to 15 min.", "Together these used 48 vCPU-hours.", "These runs were for 8 cuts of its faces together."]}}